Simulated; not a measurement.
{"formula": "ZrPd3In2", "space_group": "P-3m1", "property": "orbital make-up of the electronic states", "method": {"name": "r²SCAN, with Löwdin's projections of the states", "program": "our DFT code", "known_error": "In our tests on 61 crystals, our DFT code and VASP agreed within 0.05 eV on a centre and 1 point on a share nine times in ten, but another choice of orbitals often changes a share by 10 to 60% of itself, and typically moves a centre by 0.1 eV, or by 0.3 for an early metal's d and 0.7 for a metal's p."}, "notes": ["Our DFT code projects the states on free atoms' orbitals, made orthogonal by Löwdin's method, and our own script averages over energy, so counts and shares are approximate.", "A shell's centre is the mean energy of the middle 80% of its filled states, over all its element's atoms, and its marks are the means around their 10% and 90% points. Its count includes its share of the bonds, so a formally empty shell has one too.", "Energies are from the Fermi level, and states are counted down to −12 eV, or −17 for Zr 4d, In 5s and In 5p. A shell may have gaps between its marks, so its centre is a mean and needn't be a level. Weight in a distant band can pull a mark far out, and the centre too.", "Densities of states are of both spins, and are converged to about 5%, except beside narrow peaks and in dips. Those at the Fermi level are averaged over about 0.1 eV, so beside a steep edge they take in its tail.", "The rest of the states lies in shells that aren't named, such as most elements' outer s, or in no orbital, as between the atoms. Most metals' empty p shells aren't projected on, so their neighbours' counts and shares take in part of that weight.", "These states are calculated without spin–orbit coupling, which would split In 5p."], "structure": {"cell": {"a": 4.658, "c": 11.318}, "sites": [["Zr", "2d", "1/3", "2/3", 0.1658], ["Pd", "2c", 0, 0, 0.252], ["Pd", "2d", "1/3", "2/3", 0.4156], ["Pd", "2d", "1/3", "2/3", 0.9136], ["In", "1a", 0, 0, 0], ["In", "1b", 0, 0, 0.5], ["In", "2d", "1/3", "2/3", 0.6679]], "relaxed_in": "r²SCAN", "starting_structure": "a calculated one from the Alexandria database"}, "values": {"filled_shells": {"Zr 4d": {"electrons_per_atom": 2.8, "centre_eV": -2.81, "lower_mark_eV": -5.6, "upper_mark_eV": -0.3}, "Pd 4d": {"electrons_per_atom": 9.3, "centre_eV": -3.54, "lower_mark_eV": -4.8, "upper_mark_eV": -2.1}, "In 5s": {"electrons_per_atom": 1.1, "centre_eV": -6.57, "lower_mark_eV": -8.5, "upper_mark_eV": -2.0}, "In 5p": {"electrons_per_atom": 2.3, "centre_eV": -3.4, "lower_mark_eV": -6.6, "upper_mark_eV": -0.6}}, "states_at_the_fermi_level_per_eV_per_atom": 0.51, "mean_states_per_eV_per_atom_in_ranges_from_the_fermi_level": {"−1.5 to 0 eV": 0.5, "−0.3 to 0 eV": 0.43, "0 to 0.3 eV": 0.51, "0 to 1.5 eV": 0.43}, "shares_at_the_fermi_level_percent": {"Zr 4d": 36, "In 5p": 25, "Pd 4d": 25, "In 5s": 3, "the rest": 10}, "states_at_the_fermi_level_per_eV_per_atom_of_its_element": {"Zr 4d": 1.12, "Pd 4d": 0.26, "In 5s": 0.054, "In 5p": 0.39}}, "ground_state": {"method": "r²SCAN", "program": "our DFT code", "energy_above_hull_meV_per_atom": 22, "magnetic_order": "none"}, "notes_on_the_results": {"notes": ["Within 1.5 eV of the Fermi level the density of states, per eV and atom and averaged over about 0.1 eV, is highest (0.86) at the upper end of that range. Within 1.5 eV of the Fermi level it is lowest (0.18) at +1.05 eV."]}, "run_times": {"this_property": ["Our DFT code, r²SCAN single point with density of states (12 atoms, 324 k-points, 1,536-point k-mesh for the density of states): 24 s on 16 vCPUs (AMD EPYC)."]}}